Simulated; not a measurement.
{"formula": "La2Pt6InB", "space_group": "R-3m", "property": "optical response and colour of a metal", "method": {"name": "r²SCAN", "program": "dft", "known_error": "In our tests on 21 metals, its reflectance near 633 nm missed the measured one by 4 percentage points in the median, but by 19 to 28 in copper, TiN and AuAl₂, and in an earlier test by 38 in VN."}, "notes": ["The spectrum is that of independent particles, without local fields or spin–orbit coupling. The free electrons' damping isn't calculated, but taken as 0.1 eV. The transitions between bands are smeared by 0.1 eV, and their lifetimes, which would smooth peaks and dips, are left out.", "A reflectance is a flat surface's at normal incidence, and the colour is that of its mirror reflection in daylight. They and ε are means over polarisations. The film is free-standing and has that mean ε, and the sunlight is AM1.5G. The sphere is far smaller than the wavelength, and a value for a range is a mean over photon energy.", "r²SCAN misplaces the f levels of La, so the transitions from or to them are unreliable.", "The lowest plasmon is taken as the first energy at which ε₁ rises through zero with an ε₂ under 2, or under 5 if that zero is sharp. The strongest peak of energy loss can lie far higher. Over 8 eV ε₁ often grazes zero, so the plasmon can be many eV wide, and another zero could have counted. Its energy hasn't been tested against measurement."], "structure": {"cell": {"a": 5.791, "c": 39.57}, "sites": [["La", "6c", 0, 0, 0.1098], ["La", "6c", 0, 0, 0.2792], ["Pt", "18h", 0.1552, 0.8448, 0.1968], ["Pt", "18h", 0.1619, 0.8381, 0.6359], ["In", "6c", 0, 0, 0.4191], ["B", "3a", 0, 0, 0], ["B", "3b", 0, 0, 0.5]], "relaxed_in": "r²SCAN", "starting_structure": "a calculated one from the Alexandria database"}, "values": {"unscreened_plasma_energy_of_free_electrons_eV": 2.05, "least_unscreened_plasma_energy_over_polarisations_eV": 1.9, "polarisation_of_plasmon_and_onset": "across c", "lowest_plasmon_eV": 12.32, "interband_onset_eV": null, "reflectance_percent": {"450 nm": 46, "550 nm": 52, "633 nm": 52, "650 nm": 53}, "permittivity_at_633_nm": {"ε1": 0.43, "ε2": 19}, "interband_ε2": {"0.5 eV": 51, "0.75 eV": 46, "1 eV": 50, "1.25 eV": 36, "1.5 eV": 27, "2 eV": 19, "3 eV": 13, "5 eV": 8.7}, "colour_CIELAB": {"L*": 77, "a*": 0, "b*": 5, "C*": 5}, "sunlight_absorbed_by_an_opaque_piece_percent": 44, "daylight_through_a_10_nm_film_percent": 27, "width_of_hyperbolic_range_eV": 0.0, "absorption_of_a_small_sphere_in_water_um2_per_um3": {"400 to 700 nm": 16, "700 to 1350 nm": 4.8}, "mean_interband_ε2_from_800_to_2500_nm": 42}, "ground_state": {"method": "r²SCAN", "program": "dft", "energy_above_hull_meV_per_atom": 28, "magnetic_order": "none"}, "notes_on_the_results": {"notes": ["The free electrons' plasma energy is 2.05 eV (2.1 across c and 1.9 along c). The plasmon is given for light polarised across c, where the crystal conducts best. That polarisation's ε₁ first rises through zero at 0.24 eV, but with an ε₂ of 104 that is too damped to count as a plasmon. The lowest zero that is sharp, or has little loss, is the plasmon at 12.32 eV.", "For light polarised across c, the ε₂ of the transitions between bands is already over 1 at 0.3 eV, the lowest energy that is looked at, so no onset is given. A clear window, in which it stays under 1 just above the plasmon, is looked for only where the plasmon lies under 5 eV.", "At 633 nm, by axis, ε is −1.9 + 21i across c and 5.2 + 15i along c. Depending on the polarisation, it reflects 56% across c and 45% along c, a contrast of 12 points by the unrounded values.", "The absorption of a small sphere of it in water has no strong, clear peak between 0.5 and 5 eV, but rises to 55 μm² per μm³ by 5 eV. The sphere's plasmon needs ε₁ near −3.5 and a small ε₂.", "From 1.59 eV to 2.63 eV, ε₁ is negative for one polarisation and positive for another, and that is the widest of several such stretches. But to count as hyperbolic it has to be larger in size than ε₂ in both, and no such range is 0.05 eV wide. Within that stretch it comes nearest at 2.16 eV, where ε is −4.1 + 17i across c and 5.8 + 18i along c."]}, "run_times": {"this_property": ["r²SCAN single point with independent-particle optics (20 atoms, 200 k-points, 366 bands, k·p interpolation between the k-points): 72 s on 16 vCPUs (AMD EPYC)."]}}